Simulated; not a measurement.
{"material": "amorphous Si₃N₄ on Si", "family": "amorphous insulators on silicon, germanium and other cubic channels", "design": {"channel": "Si", "host": "Si", "guest": null, "share": 0.2, "nitrogen": 1}, "what": "one periodic stack of amorphous Si₃N₄ and Si(001), with two interfaces", "formula": "N100Si155", "method": "A stack is periodic, with two abrupt interfaces on Si(001), and has no native oxide, interlayer, hydrogen or fixed charge. The insulator has just enough extra anions to take the electrons of the faces' cut bonds. The insulator was melted and quenched between the faces by the learned potential PET-MAD, with every mass set to 25 u, under restraints that keep the channel whole, its back bonds free of anions, the anions apart and the film unpolarised. Then r²SCAN relaxed it for up to about eight steps at one k-point, with the channel's inner planes held, and lined up the two sides by the potentials at their atoms. The insulator's edges are medians over 4 cells of the glass alone, which PET-MAD quenched and r²SCAN relaxed. They are from PBE0 with 1/ε∞ of exact exchange, in one snapshot of PET-MAD's zero-point and 300 K vibrations. The channel's edges are HSE06's at r²SCAN's lattice, with the valence edge raised as spin–orbit coupling raises r²SCAN's. The code is our DFT code, but for the channel's lattice and spin–orbit shift and the glass's ε∞, which are VASP's.", "check_against_measurements": {"summary": "This method failed its check, against internal photoemission from one group on 12 channels and photoemission from seven groups on silicon. Between channels, a change in the insulator's conduction edge over the channel's valence edge was 0.68 eV off (root mean square), where 0.5 was allowed and predicting no change gives 0.70. A change of insulator was 0.69 eV off for electrons, against 0.64, and 0.87 for holes, against 0.92. Without silica, both were about twice as far off as predicting no change. Against internal photoemission, the conduction edges of insulators other than silica lay 0.5 eV too low on silicon, on average, and 0.5 eV too high on germanium. Barriers for holes were 0.7 eV too high on average, and Al₂O₃'s and HfO₂'s on silicon 0.9 to 2.3 eV too high. Nine of the alloy channels weren't compared, SiGe among them. The channel's gap, which the barrier for electrons subtracts, is unchecked, as are the density, the permittivity and the bonds.", "properties": {}}, "caveats": ["The potential feels no long-range field, and it sets where the ions near the interface end up, and so the interface's dipole. Melting eight pairs again in r²SCAN moved their mean barriers by up to 0.7 eV, and the standard errors leave that out.", "A stack has a gap if r²SCAN gives it over 0.3 eV at its one k-point. The others are averaged in, and the mean is unsound if they are the majority.", "By our own rule, a cell is partly crystallised if its cations' strongest Bragg peak is over half a perfect crystal's. Glassy ones have 0.15 to 0.4 of it, and some lie between.", "The hybrid's gaps of these glasses can miss those of real films by about 2 eV either way. Silica's is 9.9 eV against a measured 8.9 (Afanas'ev and Stesmans, 2000)."], "this_stack": {"electron_barrier_ev": 1.267, "hole_barrier_ev": 2.271, "r2scan_gap_at_one_k_point_ev": 0.966}, "mean_of_all_stacks": {"electron_barrier_ev": null, "hole_barrier_ev": null, "percent_with_a_gap": 20.0}, "partly_crystallised": false, "strongest_bragg_peak_of_the_cations": 0.187, "mean_atom_of_the_channel_faces": {"bonds_to_insulator_anions": 2.0, "bonds_to_insulator_cations": 0.438, "bonds_along_the_face": 0.0, "share_with_under_four_bonds": 0.062}, "largest_force_left_ev_angstrom": 0.092, "quench_ps": 13.8, "structure_from_learned_potential": {"lattice_angstrom": [[10.88, 0.0, 0.0], [0.0, 10.88, 0.0], [0.0, 0.0, 32.421]], "sites_fractional": [["Si", 0.9411, 0.9266, 0.4219], ["Si", 0.2514, 0.2283, 0.4326], ["Si", 0.0201, 0.5439, 0.4297], ["Si", 0.2165, 0.7526, 0.427], ["Si", 0.5354, 0.0145, 0.4245], ["Si", 0.7136, 0.2566, 0.4221], ["Si", 0.5273, 0.5464, 0.4139], ["Si", 0.7498, 0.7441, 0.4149], ["Si", 0.1377, 0.3848, 0.3872], ["Si", 0.3809, 0.1238, 0.3819], ["Si", 0.1094, 0.8711, 0.378], ["Si", 0.3688, 0.6513, 0.3808], ["Si", 0.6146, 0.3848, 0.3755], ["Si", 0.8786, 0.1536, 0.3879], ["Si", 0.6312, 0.8812, 0.3764], ["Si", 0.8804, 0.618, 0.3775], ["Si", 0.0105, 0.2614, 0.3407], ["Si", 0.2483, 0.0011, 0.3388], ["Si", 0.9969, 0.7443, 0.3344], ["Si", 0.2541, 0.5057, 0.3393], ["Si", 0.496, 0.2476, 0.336], ["Si", 0.7622, 0.0107, 0.3389], ["Si", 0.501, 0.7585, 0.3357], ["Si", 0.7527, 0.4984, 0.3353], ["Si", 0.125, 0.125, 0.2936], ["Si", 0.375, 0.375, 0.2936], ["Si", 0.125, 0.625, 0.2936], ["Si", 0.375, 0.875, 0.2936], ["Si", 0.625, 0.125, 0.2936], ["Si", 0.875, 0.375, 0.2936], ["Si", 0.625, 0.625, 0.2936], ["Si", 0.875, 0.875, 0.2936], ["Si", 0.0, 0.0, 0.2517], ["Si", 0.25, 0.25, 0.2517], ["Si", 0.0, 0.5, 0.2517], ["Si", 0.25, 0.75, 0.2517], ["Si", 0.5, 0.0, 0.2517], ["Si", 0.75, 0.25, 0.2517], ["Si", 0.5, 0.5, 0.2517], ["Si", 0.75, 0.75, 0.2517], ["Si", 0.125, 0.375, 0.2097], ["Si", 0.375, 0.125, 0.2097], ["Si", 0.125, 0.875, 0.2097], ["Si", 0.375, 0.625, 0.2097], ["Si", 0.625, 0.375, 0.2097], ["Si", 0.875, 0.125, 0.2097], ["Si", 0.625, 0.875, 0.2097], ["Si", 0.875, 0.625, 0.2097], ["Si", 0.0, 0.25, 0.1678], ["Si", 0.25, 0.0, 0.1678], ["Si", 0.0, 0.75, 0.1678], ["Si", 0.25, 0.5, 0.1678], ["Si", 0.5, 0.25, 0.1678], ["Si", 0.75, 0.0, 0.1678], ["Si", 0.5, 0.75, 0.1678], ["Si", 0.75, 0.5, 0.1678], ["Si", 0.125, 0.125, 0.1258], ["Si", 0.375, 0.375, 0.1258], ["Si", 0.125, 0.625, 0.1258], ["Si", 0.375, 0.875, 0.1258], ["Si", 0.625, 0.125, 0.1258], ["Si", 0.875, 0.375, 0.1258], ["Si", 0.625, 0.625, 0.1258], ["Si", 0.875, 0.875, 0.1258], ["Si", 0.0055, 0.9943, 0.0823], ["Si", 0.2536, 0.2454, 0.0839], ["Si", 0.0062, 0.4923, 0.0824], ["Si", 0.2508, 0.7504, 0.0809], ["Si", 0.5024, 0.9963, 0.0869], ["Si", 0.7492, 0.2539, 0.0865], ["Si", 0.5007, 0.5053, 0.0827], ["Si", 0.7525, 0.7474, 0.0829], ["Si", 0.1323, 0.3605, 0.039], ["Si", 0.3805, 0.1154, 0.045], ["Si", 0.1213, 0.8669, 0.0351], ["Si", 0.3853, 0.6312, 0.0374], ["Si", 0.6374, 0.3856, 0.0435], ["Si", 0.8738, 0.1279, 0.0476], ["Si", 0.6265, 0.8806, 0.0442], ["Si", 0.8771, 0.6174, 0.0414], ["Si", 0.985, 0.239, 0.9995], ["Si", 0.2869, 0.968, 0.0], ["Si", 0.9997, 0.7183, 0.9933], ["Si", 0.2302, 0.5204, 0.001], ["Si", 0.5241, 0.2396, 0.0103], ["Si", 0.7278, 0.0344, 0.0058], ["Si", 0.5152, 0.7688, 0.9954], ["Si", 0.796, 0.4624, 0.9975], ["Si", 0.2373, 0.0544, 0.6353], ["N", 0.2198, 0.4332, 0.6887], ["Si", 0.4843, 0.1916, 0.6516], ["N", 0.0175, 0.3319, 0.7133], ["Si", 0.0131, 0.8018, 0.9048], ["N", 0.8872, 0.866, 0.5807], ["N", 0.0323, 0.0909, 0.5173], ["Si", 0.2578, 0.3618, 0.5585], ["Si", 0.5712, 0.187, 0.9378], ["N", 0.2344, 0.9329, 0.6715], ["N", 0.2031, 0.0718, 0.4452], ["N", 0.7783, 0.5031, 0.9451], ["Si", 0.9834, 0.2211, 0.6313], ["Si", 0.8981, 0.0342, 0.9334], ["N", 0.7631, 0.7472, 0.808], ["N", 0.3202, 0.1201, 0.8333], ["N", 0.5241, 0.5507, 0.6004], ["Si", 0.4602, 0.3992, 0.594], ["Si", 0.0024, 0.452, 0.5744], ["Si", 0.5367, 0.8612, 0.5087], ["Si", 0.8498, 0.5817, 0.6885], ["N", 0.1529, 0.7162, 0.9049], ["N", 0.4268, 0.783, 0.632], ["Si", 0.28, 0.7541, 0.873], ["Si", 0.7454, 0.3309, 0.7807], ["Si", 0.7261, 0.6214, 0.7736], ["N", 0.6317, 0.1298, 0.4446], ["N", 0.6932, 0.5301, 0.5228], ["Si", 0.272, 0.2397, 0.8634], ["N", 0.9403, 0.4796, 0.4736], ["N", 0.2012, 0.9702, 0.7741], ["Si", 0.624, 0.9636, 0.7126], ["Si", 0.1493, 0.5729, 0.9303], ["N", 0.8562, 0.2004, 0.662], ["Si", 0.0918, 0.4713, 0.719], ["N", 0.2606, 0.0397, 0.9523], ["Si", 0.4524, 0.6937, 0.7305], ["N", 0.6404, 0.7106, 0.9634], ["Si", 0.8662, 0.7046, 0.5993], ["Si", 0.5197, 0.4616, 0.7802], ["N", 0.594, 0.3291, 0.7621], ["Si", 0.516, 0.5848, 0.8675], ["N", 0.9974, 0.8499, 0.7178], ["N", 0.3964, 0.0585, 0.6413], ["N", 0.1045, 0.2752, 0.4667], ["N", 0.9179, 0.7493, 0.9464], ["N", 0.4465, 0.1146, 0.7611], ["N", 0.4957, 0.8619, 0.7095], ["Si", 0.4629, 0.6408, 0.6402], ["N", 0.808, 0.6781, 0.7312], ["Si", 0.0891, 0.9439, 0.6869], ["N", 0.9035, 0.3575, 0.9787], ["Si", 0.3976, 0.3996, 0.9338], ["Si", 0.7264, 0.8864, 0.5811], ["Si", 0.9125, 0.8104, 0.8112], ["N", 0.7694, 0.2065, 0.8185], ["Si", 0.5333, 0.3618, 0.8747], ["Si", 0.7628, 0.813, 0.9458], ["N", 0.3946, 0.6598, 0.8776], ["N", 0.405, 0.4073, 0.5416], ["Si", 0.9923, 0.9748, 0.5984], ["N", 0.6719, 0.0046, 0.7625], ["Si", 0.8598, 0.3098, 0.7026], ["N", 0.9189, 0.7761, 0.863], ["Si", 0.8024, 0.0968, 0.7793], ["N", 0.1405, 0.5047, 0.7696], ["N", 0.3017, 0.7232, 0.7506], ["Si", 0.1243, 0.084, 0.929], ["N", 0.2987, 0.3974, 0.6088], ["N", 0.1505, 0.2079, 0.8961], ["Si", 0.8084, 0.4295, 0.5011], ["Si", 0.5982, 0.5986, 0.4858], ["N", 0.0091, 0.5911, 0.7041], ["N", 0.371, 0.4342, 0.7618], ["N", 0.3888, 0.3133, 0.8886], ["Si", 0.1739, 0.6574, 0.7842], ["N", 0.4356, 0.2931, 0.6923], ["N", 0.0241, 0.7241, 0.7838], ["N", 0.4029, 0.8716, 0.9758], ["N", 0.7236, 0.3219, 0.473], ["N", 0.8362, 0.8414, 0.444], ["N", 0.7877, 0.0826, 0.8972], ["N", 0.3617, 0.2601, 0.4734], ["N", 0.757, 0.9499, 0.6841], ["Si", 0.2932, 0.946, 0.4661], ["Si", 0.1743, 0.0738, 0.5447], ["N", 0.054, 0.0691, 0.7193], ["Si", 0.229, 0.381, 0.7851], ["Si", 0.7574, 0.7436, 0.8611], ["Si", 0.116, 0.2101, 0.7158], ["N", 0.4395, 0.5792, 0.689], ["Si", 0.0427, 0.3814, 0.4982], ["N", 0.5673, 0.0287, 0.8433], ["Si", 0.395, 0.8991, 0.6645], ["Si", 0.0446, 0.9706, 0.7597], ["N", 0.029, 0.96, 0.9124], ["N", 0.7693, 0.4796, 0.7895], ["N", 0.8012, 0.9526, 0.9676], ["Si", 0.4228, 0.3898, 0.4912], ["Si", 0.2952, 0.8445, 0.7853], ["N", 0.2624, 0.2053, 0.5518], ["Si", 0.6577, 0.1884, 0.4932], ["N", 0.7583, 0.1413, 0.5314], ["N", 0.4877, 0.4994, 0.4649], ["Si", 0.374, 0.1541, 0.5168], ["N", 0.7955, 0.4413, 0.6876], ["N", 0.1852, 0.3494, 0.8365], ["N", 0.2094, 0.2342, 0.7591], ["N", 0.8154, 0.2252, 0.7459], ["N", 0.6191, 0.9358, 0.5441], ["Si", 0.4092, 0.9908, 0.848], ["N", 0.5326, 0.2721, 0.6105], ["N", 0.1522, 0.1933, 0.6568], ["N", 0.4674, 0.9288, 0.4667], ["N", 0.1096, 0.6097, 0.9809], ["N", 0.9475, 0.1291, 0.5906], ["Si", 0.2923, 0.1098, 0.7796], ["N", 0.9836, 0.9438, 0.6489], ["N", 0.5244, 0.4587, 0.8338], ["N", 0.0017, 0.1333, 0.9598], ["N", 0.9187, 0.9734, 0.7916], ["N", 0.5999, 0.123, 0.6879], ["N", 0.9445, 0.0816, 0.4332], ["Si", 0.0635, 0.1247, 0.4653], ["Si", 0.0663, 0.3361, 0.8772], ["Si", 0.3702, 0.435, 0.7065], ["N", 0.1299, 0.4334, 0.5398], ["N", 0.5267, 0.4849, 0.915], ["N", 0.641, 0.2655, 0.8945], ["N", 0.5308, 0.1624, 0.5264], ["Si", 0.6341, 0.0906, 0.5614], ["Si", 0.3895, 0.9616, 0.9317], ["Si", 0.904, 0.4147, 0.9278], ["Si", 0.8779, 0.8542, 0.6754], ["N", 0.5605, 0.6149, 0.7638], ["N", 0.2971, 0.0092, 0.5164], ["Si", 0.6538, 0.5806, 0.9287], ["N", 0.8586, 0.7113, 0.6535], ["N", 0.5424, 0.7087, 0.5196], ["N", 0.9155, 0.3413, 0.5355], ["N", 0.6406, 0.1541, 0.9853], ["N", 0.9353, 0.5831, 0.5806], ["N", 0.644, 0.6419, 0.4381], ["Si", 0.5404, 0.0123, 0.7902], ["N", 0.049, 0.4661, 0.9097], ["N", 0.0428, 0.3639, 0.6179], ["Si", 0.6499, 0.9976, 0.8875], ["N", 0.6918, 0.0323, 0.6082], ["Si", 0.9638, 0.7041, 0.7363], ["Si", 0.5228, 0.2241, 0.7307], ["N", 0.4263, 0.9073, 0.8024], ["N", 0.2273, 0.7536, 0.823], ["N", 0.3418, 0.9039, 0.8852], ["N", 0.4661, 0.2864, 0.9632], ["Si", 0.187, 0.3575, 0.6429], ["Si", 0.6196, 0.6267, 0.5623], ["Si", 0.7818, 0.2204, 0.8711], ["N", 0.7059, 0.8527, 0.8966], ["N", 0.9036, 0.3144, 0.8854], ["Si", 0.909, 0.1741, 0.542], ["N", 0.278, 0.487, 0.95], ["N", 0.525, 0.0431, 0.921], ["N", 0.6698, 0.6234, 0.8781], ["Si", 0.7403, 0.0889, 0.6567], ["N", 0.153, 0.002, 0.5914], ["N", 0.126, 0.6434, 0.4465], ["N", 0.7085, 0.7291, 0.5871]]}, "structure_after_r2scan": {"lattice_angstrom": [[10.88, 0.0, 0.0], [0.0, 10.88, 0.0], [0.0, 0.0, 32.421]], "sites_fractional": [["Si", 0.9344, 0.9235, 0.4199], ["Si", 0.2494, 0.2234, 0.4297], ["Si", 0.0163, 0.5371, 0.4265], ["Si", 0.2101, 0.7482, 0.4255], ["Si", 0.53, 0.0117, 0.421], ["Si", 0.71, 0.2535, 0.419], ["Si", 0.5202, 0.5424, 0.4113], ["Si", 0.7447, 0.7398, 0.4125], ["Si", 0.135, 0.3806, 0.3866], ["Si", 0.3781, 0.1211, 0.3805], ["Si", 0.1061, 0.8708, 0.3772], ["Si", 0.3631, 0.65, 0.3795], ["Si", 0.6114, 0.3832, 0.3733], ["Si", 0.8751, 0.1516, 0.3857], ["Si", 0.6279, 0.878, 0.3749], ["Si", 0.8775, 0.6155, 0.3763], ["Si", 0.009, 0.2589, 0.3396], ["Si", 0.2464, 0.999, 0.3377], ["Si", 0.9951, 0.7432, 0.3336], ["Si", 0.2508, 0.5026, 0.3384], ["Si", 0.4936, 0.2446, 0.3347], ["Si", 0.7607, 0.0086, 0.3384], ["Si", 0.4985, 0.7555, 0.3348], ["Si", 0.7511, 0.4973, 0.3341], ["Si", 0.125, 0.125, 0.2936], ["Si", 0.375, 0.375, 0.2936], ["Si", 0.125, 0.625, 0.2936], ["Si", 0.375, 0.875, 0.2936], ["Si", 0.625, 0.125, 0.2936], ["Si", 0.875, 0.375, 0.2936], ["Si", 0.625, 0.625, 0.2936], ["Si", 0.875, 0.875, 0.2936], ["Si", 0.0, 0.0, 0.2517], ["Si", 0.25, 0.25, 0.2517], ["Si", 0.0, 0.5, 0.2517], ["Si", 0.25, 0.75, 0.2517], ["Si", 0.5, 0.0, 0.2517], ["Si", 0.75, 0.25, 0.2517], ["Si", 0.5, 0.5, 0.2517], ["Si", 0.75, 0.75, 0.2517], ["Si", 0.125, 0.375, 0.2097], ["Si", 0.375, 0.125, 0.2097], ["Si", 0.125, 0.875, 0.2097], ["Si", 0.375, 0.625, 0.2097], ["Si", 0.625, 0.375, 0.2097], ["Si", 0.875, 0.125, 0.2097], ["Si", 0.625, 0.875, 0.2097], ["Si", 0.875, 0.625, 0.2097], ["Si", 0.0, 0.25, 0.1678], ["Si", 0.25, 0.0, 0.1678], ["Si", 0.0, 0.75, 0.1678], ["Si", 0.25, 0.5, 0.1678], ["Si", 0.5, 0.25, 0.1678], ["Si", 0.75, 0.0, 0.1678], ["Si", 0.5, 0.75, 0.1678], ["Si", 0.75, 0.5, 0.1678], ["Si", 0.125, 0.125, 0.1258], ["Si", 0.375, 0.375, 0.1258], ["Si", 0.125, 0.625, 0.1258], ["Si", 0.375, 0.875, 0.1258], ["Si", 0.625, 0.125, 0.1258], ["Si", 0.875, 0.375, 0.1258], ["Si", 0.625, 0.625, 0.1258], ["Si", 0.875, 0.875, 0.1258], ["Si", 0.0023, 0.9959, 0.0819], ["Si", 0.2509, 0.2467, 0.0833], ["Si", 0.0033, 0.4929, 0.0817], ["Si", 0.2482, 0.7511, 0.0805], ["Si", 0.4995, 0.9981, 0.0862], ["Si", 0.7474, 0.2547, 0.0858], ["Si", 0.4987, 0.5058, 0.0823], ["Si", 0.7499, 0.7483, 0.0826], ["Si", 0.1257, 0.3579, 0.0374], ["Si", 0.374, 0.1142, 0.0436], ["Si", 0.1147, 0.8658, 0.034], ["Si", 0.3786, 0.6287, 0.0363], ["Si", 0.6306, 0.3829, 0.0421], ["Si", 0.8668, 0.1251, 0.0458], ["Si", 0.6206, 0.8783, 0.0432], ["Si", 0.8699, 0.6153, 0.0401], ["Si", 0.9754, 0.2372, 0.9975], ["Si", 0.2786, 0.9672, 0.9986], ["Si", 0.9919, 0.716, 0.9918], ["Si", 0.2218, 0.5182, 0.9994], ["Si", 0.5164, 0.2371, 0.0085], ["Si", 0.7193, 0.0316, 0.004], ["Si", 0.5058, 0.768, 0.9946], ["Si", 0.7866, 0.4613, 0.9957], ["Si", 0.2259, 0.0502, 0.6326], ["N", 0.2068, 0.4264, 0.686], ["Si", 0.4718, 0.1883, 0.6491], ["N", 0.0043, 0.3257, 0.7098], ["Si", 0.0013, 0.7984, 0.9027], ["N", 0.8796, 0.8582, 0.5769], ["N", 0.0281, 0.0872, 0.5147], ["Si", 0.249, 0.3569, 0.5557], ["Si", 0.561, 0.1831, 0.9356], ["N", 0.2208, 0.9278, 0.6684], ["N", 0.1994, 0.0663, 0.4431], ["N", 0.7669, 0.5013, 0.9428], ["Si", 0.9712, 0.2145, 0.6283], ["Si", 0.8871, 0.0315, 0.9309], ["N", 0.7512, 0.7414, 0.8053], ["N", 0.3094, 0.1156, 0.8308], ["N", 0.5108, 0.5487, 0.5976], ["Si", 0.4487, 0.3963, 0.592], ["Si", 0.9928, 0.4443, 0.571], ["Si", 0.5299, 0.8544, 0.5046], ["Si", 0.8378, 0.5757, 0.6849], ["N", 0.1405, 0.7123, 0.9023], ["N", 0.412, 0.7795, 0.6297], ["Si", 0.2665, 0.75, 0.8703], ["Si", 0.732, 0.3257, 0.7781], ["Si", 0.7126, 0.6173, 0.7706], ["N", 0.6257, 0.1281, 0.4412], ["N", 0.6837, 0.5239, 0.5203], ["Si", 0.26, 0.235, 0.8612], ["N", 0.9332, 0.4736, 0.4704], ["N", 0.1879, 0.9662, 0.7714], ["Si", 0.6112, 0.9592, 0.7095], ["Si", 0.1392, 0.5695, 0.9284], ["N", 0.8432, 0.1938, 0.6586], ["Si", 0.0787, 0.4649, 0.7162], ["N", 0.2496, 0.0358, 0.95], ["Si", 0.4377, 0.6885, 0.7279], ["N", 0.6277, 0.7086, 0.961], ["Si", 0.8568, 0.6975, 0.5958], ["Si", 0.5077, 0.4568, 0.7778], ["N", 0.5807, 0.3237, 0.7594], ["Si", 0.5031, 0.5797, 0.8651], ["N", 0.9844, 0.8441, 0.7148], ["N", 0.384, 0.0548, 0.6393], ["N", 0.0987, 0.2712, 0.464], ["N", 0.908, 0.7467, 0.9446], ["N", 0.4332, 0.1085, 0.758], ["N", 0.4828, 0.8574, 0.7065], ["Si", 0.4479, 0.6372, 0.6374], ["N", 0.7944, 0.6722, 0.7276], ["Si", 0.0755, 0.9383, 0.6839], ["N", 0.8945, 0.3568, 0.9766], ["Si", 0.3861, 0.3947, 0.9319], ["Si", 0.7194, 0.8784, 0.577], ["Si", 0.9, 0.8053, 0.8088], ["N", 0.7587, 0.203, 0.8158], ["Si", 0.5212, 0.3572, 0.8723], ["Si", 0.7527, 0.8094, 0.944], ["N", 0.3781, 0.6517, 0.8718], ["N", 0.3966, 0.4021, 0.5395], ["Si", 0.9828, 0.9683, 0.5952], ["N", 0.6591, 0.0011, 0.759], ["Si", 0.8462, 0.3036, 0.6993], ["N", 0.9069, 0.7718, 0.8604], ["Si", 0.7893, 0.093, 0.7765], ["N", 0.1288, 0.4998, 0.7665], ["N", 0.2883, 0.719, 0.7483], ["Si", 0.1128, 0.0802, 0.927], ["N", 0.287, 0.3916, 0.6064], ["N", 0.1383, 0.2033, 0.8935], ["Si", 0.8023, 0.4258, 0.4983], ["Si", 0.59, 0.5921, 0.4828], ["N", 0.996, 0.5848, 0.7012], ["N", 0.3584, 0.4292, 0.759], ["N", 0.3767, 0.3088, 0.8863], ["Si", 0.1602, 0.6532, 0.7816], ["N", 0.4226, 0.2881, 0.69], ["N", 0.0099, 0.7186, 0.7807], ["N", 0.3946, 0.871, 0.9741], ["N", 0.7195, 0.3183, 0.47], ["N", 0.828, 0.8404, 0.4415], ["N", 0.7773, 0.0788, 0.8941], ["N", 0.3576, 0.2537, 0.4716], ["N", 0.7433, 0.943, 0.6804], ["Si", 0.2875, 0.9409, 0.4644], ["Si", 0.1692, 0.0691, 0.5423], ["N", 0.0413, 0.0633, 0.7162], ["Si", 0.2167, 0.3764, 0.7826], ["Si", 0.745, 0.7397, 0.8587], ["Si", 0.1032, 0.2044, 0.7131], ["N", 0.4236, 0.5752, 0.6861], ["Si", 0.0358, 0.3765, 0.4952], ["N", 0.5575, 0.0207, 0.8402], ["Si", 0.3816, 0.8955, 0.6624], ["Si", 0.0313, 0.9656, 0.757], ["N", 0.0177, 0.957, 0.9097], ["N", 0.7545, 0.4751, 0.7859], ["N", 0.7894, 0.9506, 0.9647], ["Si", 0.4179, 0.3841, 0.4892], ["Si", 0.2818, 0.8408, 0.783], ["N", 0.2563, 0.2006, 0.5492], ["Si", 0.6526, 0.1854, 0.4896], ["N", 0.7541, 0.1349, 0.5271], ["N", 0.479, 0.4943, 0.462], ["Si", 0.3693, 0.1496, 0.5147], ["N", 0.7845, 0.4351, 0.683], ["N", 0.1724, 0.3433, 0.8336], ["N", 0.1963, 0.229, 0.7565], ["N", 0.8013, 0.2208, 0.7428], ["N", 0.6166, 0.9278, 0.539], ["Si", 0.3989, 0.9861, 0.8461], ["N", 0.5205, 0.2708, 0.609], ["N", 0.1401, 0.1873, 0.6539], ["N", 0.4605, 0.9266, 0.4634], ["N", 0.1018, 0.6077, 0.9788], ["N", 0.9367, 0.1221, 0.5877], ["Si", 0.2796, 0.1047, 0.7773], ["N", 0.9717, 0.9363, 0.6455], ["N", 0.5128, 0.4531, 0.8312], ["N", 0.9902, 0.1311, 0.9572], ["N", 0.9051, 0.9677, 0.7885], ["N", 0.5873, 0.1166, 0.6844], ["N", 0.9401, 0.079, 0.4306], ["Si", 0.0595, 0.1208, 0.4626], ["Si", 0.0544, 0.3323, 0.8754], ["Si", 0.3573, 0.4302, 0.7039], ["N", 0.1217, 0.4282, 0.5371], ["N", 0.5141, 0.4817, 0.9122], ["N", 0.6294, 0.2608, 0.8914], ["N", 0.5269, 0.1573, 0.5238], ["Si", 0.6313, 0.0808, 0.5563], ["Si", 0.3783, 0.9579, 0.9296], ["Si", 0.8928, 0.4124, 0.9258], ["Si", 0.865, 0.8476, 0.6721], ["N", 0.5474, 0.6097, 0.7603], ["N", 0.2925, 0.0045, 0.5144], ["Si", 0.6413, 0.5781, 0.9267], ["N", 0.8477, 0.7048, 0.6498], ["N", 0.5329, 0.7021, 0.5166], ["N", 0.908, 0.3361, 0.5329], ["N", 0.6306, 0.1498, 0.9828], ["N", 0.9237, 0.5751, 0.5768], ["N", 0.6375, 0.6367, 0.4355], ["Si", 0.5284, 0.0071, 0.7874], ["N", 0.0384, 0.4626, 0.9074], ["N", 0.032, 0.3562, 0.6145], ["Si", 0.6394, 0.9934, 0.8851], ["N", 0.683, 0.0247, 0.6039], ["Si", 0.95, 0.6977, 0.7334], ["Si", 0.5082, 0.2193, 0.7284], ["N", 0.4132, 0.9036, 0.7998], ["N", 0.2112, 0.7513, 0.8203], ["N", 0.3322, 0.8977, 0.883], ["N", 0.4575, 0.2837, 0.961], ["Si", 0.1749, 0.3512, 0.6401], ["Si", 0.6084, 0.6212, 0.5592], ["Si", 0.7704, 0.2171, 0.8688], ["N", 0.696, 0.849, 0.8942], ["N", 0.8916, 0.3121, 0.8829], ["Si", 0.9037, 0.1679, 0.5389], ["N", 0.2675, 0.4834, 0.9479], ["N", 0.5127, 0.0406, 0.9175], ["N", 0.6561, 0.6208, 0.8757], ["Si", 0.7278, 0.0822, 0.6529], ["N", 0.1433, 0.9979, 0.5888], ["N", 0.1216, 0.6365, 0.4438], ["N", 0.6998, 0.7227, 0.5834]]}, "definitions": "The barrier for holes is the channel's valence edge less the insulator's, and that for electrons is the insulator's conduction edge less the channel's. By our own rule, the glass's valence edge passes over one filled level for every 20 anions, which in oxides usually puts it 0.2 to 0.7 eV under the highest, and with nitrogen can put it further. Its conduction edge passes over up to as many empty levels that are spread over fewer than ten atoms.", "notes_on_the_results": {"why_null": "Most of this design's stacks have no gap, so charge can cross their interfaces and pin the line-up. The mean barriers are left null, as are those of each stack with no gap."}, "run_times": ["r²SCAN and HSE06 on the channel's crystal in our DFT code (8 atoms): 26 s on 16 vCPUs (Intel Xeon).", "melt, quench and vibrations of the glass with PET-MAD, 6 runs (133 atoms): 1,193 to 2,616 s each on 4 vCPUs (AMD EPYC, Intel Xeon).", "r²SCAN relaxation of the glass in our DFT code, 4 runs (133 atoms): 79 to 290 s each on 16 vCPUs (AMD EPYC, Intel Xeon).", "levels of the glass in our DFT code, once with HSE06 and twice with dielectric-dependent PBE0, 4 runs (133 atoms): 159 to 554 s each on 16 vCPUs (AMD EPYC).", "r²SCAN relaxation of the glass in our DFT code, with no result, 2 runs: 426 to 489 s each on 16 vCPUs (AMD EPYC, Intel Xeon).", "melt and quench of the insulator on the channel with PET-MAD, 10 runs (255 atoms): 858 to 1,888 s each on 16 vCPUs (AMD EPYC, Intel Xeon).", "r²SCAN relaxation of the stack in our DFT code, 10 runs (255 atoms): 91 to 230 s each on 16 vCPUs (AMD EPYC, Intel Xeon)."]}